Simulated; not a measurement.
{"formula": "BiB2O4F", "space_group": "P3_2", "property": "electric field gradients and quadrupole couplings", "method": {"name": "r²SCAN", "program": "dft", "known_error": "In our tests on 74 crystals, 83 quadrupole couplings of various elements lay typically 10% from the measured ones, and within 25% four times in five, though small ones can be far off."}, "notes": ["The gradients are for atoms at rest. Vzz is the tensor's principal value of largest size. A coupling is the size of eQVzz/h, for the isotope's tabulated quadrupole moment Q (Stone, IAEA, INDC(NDS)-0833, 2021, and for Bi arXiv:2503.19488). A site's number counts its element's sites in the structure's order. The gradients are calculated with harder PAW data than usual, which can change the gradients at elements other than Bi by about a tenth.", "Spin–orbit coupling is left out, which can move the gradients at and beside Bi. In our tests it moved some heavy elements' by next to nothing, and Bi's in Bi₂Se₃ by over half.", "The remaining notes are on the crystal's structure and ground state.", "With spin–orbit coupling a gap in r²SCAN is usually too narrow, so it needn't be nearer the real one than the gap without."], "caution": "Some of these results are doubtful; see the notes after them.", "structure": {"cell": {"a": 6.721, "c": 6.47}, "sites": [["Bi", "3a", 0.0392, 0.4332, 0], ["B", "3a", 0.0171, 0.3967, 0.4508], ["B", "3a", 0.0236, 0.9035, 0.0019], ["O", "3a", 0.0372, 0.0944, 0.886], ["O", "3a", 0.1491, 0.5915, 0.3148], ["O", "3a", 0.1531, 0.3528, 0.6006], ["O", "3a", 0.3113, 0.1093, 0.6408], ["F", "3a", 0.5766, 0.1439, 0.9029]], "relaxed_in": "r²SCAN", "starting_structure": "a measured one from the Crystallography Open Database"}, "values": {"sites": {"Bi": {"Vzz_1e21_V_per_m2": -30.8, "asymmetry": 0.42, "Vzz_axis": "at 40° to its shortest bond (to O)", "isotope": "209Bi", "quadrupole_coupling_size_MHz": 314, "highest_NQR_line_MHz": 51.6}, "B1": {"Vzz_1e21_V_per_m2": 0.53, "asymmetry": 0.93, "isotope": "11B", "quadrupole_coupling_size_MHz": 0.52, "highest_NQR_line_MHz": 0.295}, "B2": {"Vzz_1e21_V_per_m2": -0.34, "asymmetry": 0.69, "isotope": "11B", "quadrupole_coupling_size_MHz": 0.334, "highest_NQR_line_MHz": 0.18}, "O1": {"Vzz_1e21_V_per_m2": -9.78, "asymmetry": 0.56, "isotope": "17O", "quadrupole_coupling_size_MHz": 6.06, "highest_NQR_line_MHz": 1.72}, "O2": {"Vzz_1e21_V_per_m2": -9.05, "asymmetry": 0.52, "isotope": "17O", "quadrupole_coupling_size_MHz": 5.6, "highest_NQR_line_MHz": 1.6}, "O3": {"Vzz_1e21_V_per_m2": 7.85, "asymmetry": 0.98, "isotope": "17O", "quadrupole_coupling_size_MHz": 4.86, "highest_NQR_line_MHz": 1.29}, "O4": {"Vzz_1e21_V_per_m2": 6.94, "asymmetry": 0.98, "isotope": "17O", "quadrupole_coupling_size_MHz": 4.29, "highest_NQR_line_MHz": 1.14}, "F": {"Vzz_1e21_V_per_m2": 14.3, "asymmetry": 0.09}}}, "ground_state": {"method": "r²SCAN", "program": "dft", "energy_above_hull_meV_per_atom": 0, "magnetic_order": "none"}, "notes_on_the_results": {"notes": ["By Löwdin's projections, Bi's p orbital along the axis of Vzz holds 0.53 electrons, and the two across it 0.45 each on average. These counts move charge from anions to cations, so they compare only between sites with like neighbours, and to about 0.03 electron. So small an imbalance says little about the gradient.", "Where the asymmetry is near 1, Vzz's sign and axis say little.", "The remaining notes are on the crystal's structure and ground state.", "Without spin–orbit coupling, a wide gap in r²SCAN of an oxide of Bi is typically within about 10% of the measured edge of absorption."]}, "run_times": {"this_property": ["r²SCAN single point with electric field gradients (24 atoms, 150 k-points, 800 eV cutoff): 12 s on 16 vCPUs (AMD EPYC).", "r²SCAN single point (24 atoms, 150 k-points): 9 s on 16 vCPUs (Intel Xeon).", "Together these used 5.6 vCPU-minutes."]}}